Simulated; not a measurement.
{"material": "amorphous Si₅₇B₄₃ oxynitride with 16% N", "family": "silicate glasses and oxynitrides", "design": {"base": "B", "second": "Si", "second_percent": 57, "third": null, "third_percent": 0, "fourth": null, "fourth_percent": 0, "nitrogen": 16}, "nominal_atomic_percent": {"B": 16.21, "N": 9.97, "O": 52.34, "Si": 21.49}, "method": "One cell of this glass, which learned potentials quenched from the melt and DFT then relaxed. One cell's values scatter about the glass's. Springs kept the hot anions from pairing. So fast a quench leaves more disorder than a real glass has, and the composition may really crystallise or unmix. VASP then calculated the cells in r²SCAN+rVV10 at one k-point, without spin. A cell counts as relaxed if no force is over 0.15 eV/Å. A learned potential proposes how the ions follow a strain or a field, and directions in which it slides are pinned. That can leave one cell's modulus a fifth too high. The moduli are Voigt's averages, an upper bound. Neighbours are counted within 1.32 times the cation's usual distance to its three nearest anions, and their means are over the cations. The mean bond length averages each kind of bond's median. The formation energy is from the elements' crystals and molecules, whose runs had their own cutoff and k-meshes, with no correction. The electrons' responses are plain r²SCAN's. The spectrum is of independent electrons on a finer mesh, with the empty bands raised by HSE06's shift. Tauc's line is fitted where α is 30,000 to 200,000 per cm, and no gap is given where it ends well below the cells' lowest transitions. The index is at 633 nm, from ε∞ in a finite field, with that spectrum's dispersion.", "check_against_measurements": {"summary": "Against measurements on dense films and bulk glasses of oxides and oxynitrides, this method's mean error, and its root-mean-square error in a change, were: density 1% low and 5% (45 cases); Young's modulus 18% low and 21% (29 cases); index 1% high and 3% (34 cases); dielectric constant κ 3% low and 37% (76 cases); Tauc gap 13% low and 23% (31 cases, and 1 with no value). Over amorphous materials of all sorts, they were 1% high and 2% for 50 bond lengths, and 1% high and 13% for 53 coordination numbers. No formation energy or thermal conductivity was compared.", "properties": {"density": {"bar": "met", "least_change_taken_as_resolved": "12%"}, "Young's modulus": {"bar": "missed, with an error in a change of 21% (23% among films), against a bar of 11% and 64% for predicting no change", "least_change_taken_as_resolved": "26%"}, "refractive index": {"bar": "missed, with an error in a change of 4.1% among films, against a bar of 3.5% and 19% for predicting no change", "least_change_taken_as_resolved": "7%"}, "dielectric constant κ": {"bar": "missed, with an error in a change of 37% (45% among films), against a bar of 15% and 90% for predicting no change", "least_change_taken_as_resolved": "57%"}, "Tauc gap": {"bar": "missed, with an error in a change of 23%, against a bar of 9% and 39% for predicting no change", "least_change_taken_as_resolved": "26%"}, "mean bond length": {"bar": "missed, with an error in a change of 2.7% among films, against a bar of 2% and 22% for predicting no change", "least_change_taken_as_resolved": "4%"}, "mean coordination number": {"bar": "missed, with an error in a change of 13% (15% among films), against a bar of 10% and 69% for predicting no change", "least_change_taken_as_resolved": "17%"}}}, "caution": "Some of these results are doubtful; see the notes after them.", "atoms_in_the_cell": {"B": 16, "N": 10, "O": 51, "Si": 21}, "density_g_per_cm3": 2.176, "youngs_modulus_gpa": 58.103, "mean_coordination": 3.514, "mean_bond_length_angstrom": 1.554, "formation_energy_ev_per_atom": -2.406, "static_dielectric_constant": 3.95, "refractive_index": 1.53, "tauc_gap_ev": 6.018, "bulk_modulus_gpa": 35.489, "shear_modulus_gpa": 23.674, "electronic_dielectric_constant": 2.31, "hse06_gap_between_levels_at_gamma_ev": 6.113, "failures": [], "structure_from_the_learned_potential": {"cubic_cell_side_angstrom": 10.966, "positions_angstrom": {"B": [[6.607, 2.842, 9.57], [0.556, 7.278, 3.507], [2.805, 2.885, 1.535], [4.433, 2.04, 10.752], [0.69, 3.656, 5.773], [8.312, 9.734, 10.022], [0.797, 6.155, 5.309], [10.814, 7.213, 9.308], [7.985, 4.395, 6.651], [5.999, 9.207, 4.397], [3.715, 7.371, 7.266], [5.87, 5.928, 0.44], [9.267, 6.72, 2.693], [9.535, 0.468, 8.498], [8.014, 3.771, 8.882], [3.947, 9.069, 5.58]], "N": [[5.178, 2.861, 9.848], [7.453, 2.463, 8.459], [0.378, 5.007, 5.604], [6.138, 7.326, 0.752], [2.846, 1.295, 4.231], [9.15, 10.647, 9.399], [3.068, 2.382, 0.213], [8.586, 9.019, 0.292], [8.458, 4.803, 8.009], [2.816, 4.43, 9.399]], "O": [[5.62, 5.118, 3.523], [3.292, 9.633, 4.518], [2.309, 10.392, 2.257], [10.17, 7.123, 3.65], [10.81, 9.371, 1.807], [6.945, 5.04, 6.036], [3.637, 2.012, 6.69], [1.49, 2.993, 2.002], [3.829, 3.788, 4.761], [9.601, 6.962, 1.401], [7.68, 3.588, 2.893], [9.675, 2.458, 1.757], [8.094, 6.137, 3.07], [0.808, 6.285, 9.043], [1.323, 0.757, 6.327], [6.446, 4.961, 1.169], [5.003, 0.894, 0.218], [3.247, 6.975, 8.502], [0.446, 0.768, 1.029], [7.483, 0.712, 6.319], [7.115, 9.16, 9.544], [4.661, 6.654, 6.55], [1.233, 7.263, 4.747], [9.731, 7.275, 8.442], [9.726, 1.339, 7.541], [5.58, 1.687, 4.844], [6.827, 10.262, 4.189], [3.908, 3.307, 2.248], [2.046, 1.77, 8.818], [1.319, 3.297, 6.937], [0.006, 8.028, 10.4], [4.965, 5.608, 10.45], [7.05, 6.991, 7.64], [7.864, 6.582, 10.051], [8.222, 1.377, 3.926], [3.2, 5.702, 2.738], [7.128, 1.258, 1.644], [8.445, 3.213, 6.138], [1.257, 7.302, 2.354], [7.457, 3.819, 10.148], [3.267, 8.508, 6.641], [5.807, 8.276, 3.413], [5.384, 4.779, 8.086], [5.316, 9.112, 5.583], [3.793, 8.093, 1.79], [4.753, 0.283, 2.769], [5.993, 9.75, 1.239], [0.505, 3.045, 10.61], [2.454, 6.514, 0.171], [0.368, 0.276, 3.711], [0.475, 2.701, 4.788]], "Si": [[2.088, 1.901, 7.219], [4.555, 4.41, 9.428], [2.335, 6.093, 9.555], [8.222, 1.907, 7.08], [5.395, 8.366, 1.841], [7.0, 5.006, 2.683], [1.188, 1.236, 4.748], [8.23, 2.147, 2.495], [2.023, 2.953, 9.947], [10.069, 8.392, 0.741], [0.713, 10.662, 2.2], [3.334, 10.848, 3.422], [6.97, 0.794, 4.791], [0.22, 2.361, 1.124], [5.98, 5.895, 7.065], [5.775, 0.35, 1.503], [4.131, 4.512, 3.329], [7.328, 7.983, 10.714], [2.706, 6.89, 1.733], [8.328, 6.459, 8.51], [4.04, 2.199, 5.115]]}}, "structure_relaxed_by_dft": {"cubic_cell_side_angstrom": 10.946, "positions_angstrom": {"B": [[6.608, 2.845, 9.574], [0.582, 7.162, 3.538], [2.819, 2.877, 1.54], [4.432, 2.061, 10.731], [0.549, 3.609, 5.763], [8.313, 9.773, 10.063], [0.612, 5.965, 5.362], [10.787, 7.205, 9.248], [7.983, 4.392, 6.621], [6.0, 9.192, 4.39], [3.696, 7.362, 7.232], [5.856, 5.931, 0.411], [9.271, 6.69, 2.667], [9.549, 0.504, 8.552], [8.011, 3.778, 8.876], [3.923, 9.056, 5.55]], "N": [[5.175, 2.876, 9.827], [7.456, 2.457, 8.472], [10.937, 4.898, 5.674], [6.138, 7.321, 0.737], [2.845, 1.298, 4.225], [9.151, 10.72, 9.5], [3.068, 2.398, 0.214], [8.573, 9.006, 0.331], [8.431, 4.803, 7.983], [2.818, 4.435, 9.368]], "O": [[5.608, 5.132, 3.534], [3.276, 9.604, 4.472], [2.342, 10.406, 2.201], [10.165, 7.07, 3.649], [10.843, 9.341, 1.762], [6.953, 5.046, 5.985], [3.639, 2.006, 6.695], [1.505, 3.0, 2.018], [3.831, 3.783, 4.767], [9.644, 6.921, 1.381], [7.633, 3.577, 2.886], [9.665, 2.488, 1.774], [8.081, 6.128, 3.018], [0.806, 6.271, 9.003], [1.321, 0.753, 6.323], [6.374, 4.955, 1.173], [5.009, 0.919, 0.227], [3.246, 6.977, 8.478], [0.441, 0.793, 1.031], [7.496, 0.68, 6.332], [7.117, 9.204, 9.54], [4.633, 6.637, 6.504], [1.226, 6.981, 4.782], [9.71, 7.27, 8.376], [9.725, 1.353, 7.565], [5.585, 1.679, 4.859], [6.843, 10.239, 4.194], [3.935, 3.266, 2.261], [2.009, 1.798, 8.799], [1.327, 3.312, 6.859], [10.937, 8.028, 10.337], [4.982, 5.637, 10.362], [7.02, 6.995, 7.598], [7.855, 6.603, 10.007], [8.225, 1.384, 3.934], [3.198, 5.653, 2.703], [7.147, 1.244, 1.642], [8.412, 3.184, 6.135], [1.294, 7.293, 2.403], [7.46, 3.839, 10.151], [3.238, 8.498, 6.609], [5.816, 8.26, 3.406], [5.382, 4.757, 8.018], [5.292, 9.112, 5.563], [3.799, 8.063, 1.793], [4.777, 0.293, 2.779], [5.982, 9.736, 1.23], [0.509, 3.088, 10.61], [2.437, 6.504, 0.168], [0.401, 0.225, 3.698], [0.401, 2.644, 4.769]], "Si": [[2.08, 1.917, 7.199], [4.56, 4.413, 9.371], [2.333, 6.092, 9.523], [8.213, 1.89, 7.093], [5.4, 8.348, 1.834], [6.972, 5.002, 2.673], [1.183, 1.214, 4.739], [8.226, 2.15, 2.503], [2.02, 2.974, 9.933], [10.065, 8.367, 0.722], [0.741, 10.639, 2.17], [3.341, 10.843, 3.4], [6.98, 0.79, 4.804], [0.227, 2.388, 1.138], [5.967, 5.887, 7.005], [5.782, 0.357, 1.499], [4.137, 4.488, 3.327], [7.316, 8.001, 10.681], [2.714, 6.865, 1.729], [8.303, 6.464, 8.462], [4.042, 2.189, 5.119]]}}, "notes_on_the_results": {"known_limit": "Over the 6 cells of amorphous Si₅₇B₄₃ oxynitride with 16% N, 7 of the 96 B atoms have only two neighbours. The learned potential's fast quench often leaves such atoms, so boron's coordination here, and the properties that depend on it, needn't be a real glass's."}, "run_times": ["melt and quench on the learned potential PET-MAD-S 1.6 (with VASP's single points, to correct its pressure), 6 runs (98 to 101 atoms): 5,871 to 7,536 s each on 4 vCPUs (AMD EPYC).", "r²SCAN+rVV10 relaxation in VASP, 6 runs (98 to 101 atoms): 303 to 777 s each on 16 vCPUs (AMD EPYC).", "r²SCAN response to a field in VASP, 4 runs (98 to 101 atoms): 1,172 to 1,448 s each on 16 vCPUs (AMD EPYC).", "r²SCAN response to a field in VASP (again, by damped steps, as the Born charges had missed their sum rule), 2 runs (98 to 101 atoms): 1,072 to 2,133 s each on 16 vCPUs (AMD EPYC, Intel Xeon).", "r²SCAN+rVV10 force constants in VASP, 4 runs (98 to 101 atoms): 338 to 686 s each on 16 vCPUs (AMD EPYC, Intel Xeon).", "r²SCAN+rVV10 elastic constants in VASP, 6 runs (98 to 101 atoms): 614 to 1,091 s each on 16 vCPUs (AMD EPYC, Intel Xeon).", "HSE06 levels in VASP, 4 runs (98 to 101 atoms): 82 to 120 s each on 16 vCPUs (AMD EPYC, Intel Xeon).", "r²SCAN optical spectrum in VASP, 4 runs (98 to 101 atoms): 411 to 725 s each on 16 vCPUs (AMD EPYC)."]}